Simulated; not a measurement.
{"formula": "Ce6Mg23P", "space_group": "Fm-3m", "property": "optical response and colour of a metal", "method": {"name": "r²SCAN", "program": "dft", "known_error": "In our tests on 21 metals, its reflectance near 633 nm missed the measured one by 4 percentage points in the median, but by 19 to 28 in copper, TiN and AuAl₂, and in an earlier test by 38 in VN."}, "notes": ["The spectrum is that of independent particles, without local fields or spin–orbit coupling. The free electrons' damping isn't calculated, but taken as 0.1 eV. The transitions between bands are smeared by 0.1 eV, and their lifetimes, which would smooth peaks and dips, are left out.", "A reflectance is a flat surface's at normal incidence, and the colour is that of its mirror reflection in daylight. They and ε are means over polarisations. The film is free-standing and has that mean ε, and the sunlight is AM1.5G. The sphere is far smaller than the wavelength, and a value for a range is a mean over photon energy. The dip is the lowest clear local minimum from 390 to 750 nm, and its place is only rough.", "These are the figures of the magnetic order that is given, and can change much with that order. The plasma energy and colour can be far off if the moments are false. Correlation, which makes the electrons of a narrow f band heavier, is left out, so the real plasma energies are probably lower. r²SCAN misplaces the f levels of Ce, so the transitions from or to them are unreliable.", "The lowest plasmon is taken as the first energy at which ε₁ rises through zero with an ε₂ under 2, or under 5 if that zero is sharp. The strongest peak of energy loss can lie far higher. Over 8 eV ε₁ often grazes zero, so the plasmon can be many eV wide, and another zero could have counted. Its energy hasn't been tested against measurement.", "The remaining notes are on the crystal's structure and ground state.", "r²SCAN leaves the 4f electron of trivalent Ce at the Fermi level, which can make an insulator a metal. A partly filled 4f shell has several states in r²SCAN, and a calculation can end in one that is up to 0.1 eV per atom above the lowest.", "r²SCAN can give a metal moments that are too large, or that the real one lacks, and can choose the wrong order."], "caution": "The crystal's structure or ground state is in some doubt; see the notes after the results.", "values": {"unscreened_plasma_energy_of_free_electrons_eV": 2.02, "lowest_plasmon_eV": 11.06, "interband_onset_eV": null, "reflectance_percent": {"450 nm": 62, "550 nm": 58, "633 nm": 62, "650 nm": 63}, "permittivity_at_633_nm": {"ε1": -8.1, "ε2": 16}, "dip_in_reflectance": {"wavelength_nm": 530, "reflectance_percent": 58}, "interband_ε2": {"0.5 eV": 94, "0.75 eV": 74, "1 eV": 53, "1.25 eV": 38, "1.5 eV": 28, "2 eV": 16, "3 eV": 11, "5 eV": 3.2}, "plasmonic_quality_−ε1/ε2_at_633_nm": 0.5, "colour_CIELAB": {"L*": 82, "a*": 3, "b*": -2, "C*": 3}, "sunlight_absorbed_by_an_opaque_piece_percent": 34, "daylight_through_a_10_nm_film_percent": 27, "absorption_of_a_small_sphere_in_water_um2_per_um3": {"400 to 700 nm": 17, "700 to 1350 nm": 4.1}, "mean_interband_ε2_from_800_to_2500_nm": 55}, "structure": {"cell": {"a": 14.541}, "sites": [["Ce", "24e", 0.3, 0, 0], ["Mg", "4a", 0, 0, 0], ["Mg", "24d", 0, 0.25, 0.25], ["Mg", "32f", 0.1216, 0.1216, 0.1216], ["Mg", "32f", 0.328, 0.328, 0.328], ["P", "4b", 0.5, 0.5, 0.5]], "relaxed_in": "r²SCAN", "starting_structure": "a measured one from the Crystallography Open Database"}, "ground_state": {"method": "r²SCAN", "program": "dft", "energy_above_hull_meV_per_atom": 0, "magnetic_order": "ferromagnetic", "kind_of_order_is_decided_in_this_method": false}, "notes_on_the_results": {"notes": ["The mean ε₁ first rises through zero at 0.28 eV, but with an ε₂ of 123 that is too damped to count as a plasmon. The lowest zero that is sharp, or has little loss, is the plasmon at 11.06 eV.", "The mean ε₂ of the transitions between bands is already over 1 at 0.3 eV, the lowest energy that is looked at, so no onset is given. A clear window, in which it stays under 1 just above the plasmon, is looked for only where the plasmon lies under 5 eV.", "The absorption of a small sphere of it in water has no strong, clear peak between 0.5 and 5 eV, but rises to 161 μm² per μm³ by 5 eV. The sphere's plasmon needs ε₁ near −3.5 and a small ε₂.", "The remaining notes are on the crystal's structure and ground state.", "The magnetic order is undecided, since the lowest states are too close to rank with confidence."]}, "run_times": {"this_property": ["r²SCAN single point with independent-particle optics (30 atoms, 128 k-points, 283 empty bands, k·p interpolation between the k-points, spin-polarised): 44 min on 16 vCPUs (AMD EPYC)."]}}